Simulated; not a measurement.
{"formula": "SrMoF6", "space_group": "R-3", "property": "dielectric response", "method": {"name": "r²SCAN+U (U = 2.7 eV on Mo) finite displacements for the vibrations and the Born charges, by forces and Berry phases, and HSE06 perturbation theory for the electronic permittivity, at 0 K, in its magnetic order", "program": "dft", "known_error": "In our tests of this method on magnetic insulators in which HSE06 gave a value, most of them with a U, the electronic permittivity was typically 5% from the measured one (12 crystals, whose mean errors reached 10%), and the static one typically 7% (15, many measured at room temperature, whose mean errors reached 21%), but no tested crystal had a moment on a 4d or 5d metal."}, "notes": ["Perturbation theory here doesn't take r²SCAN with spin, so the electronic permittivity is HSE06's, on the same structure.", "The indices and the reflectance, at normal incidence, hold well below the gap and above the vibrations, and the polarisability is by Clausius and Mossotti's relation. A single permittivity is a mean over directions, and the single index and the reflectance follow from the mean electronic permittivity. The principal indices are listed lowest first, and the birefringence is their spread.", "Tensors have x along a and y in the plane of a and b, and a Born tensor is that of the atom at its site's listed position, with a row for each direction of the field.", "The listed frequencies are harmonic, at Γ and transverse, with each degenerate set given once. Stability away from Γ wasn't calculated.", "The remaining notes are on the crystal's structure and ground state.", "The gap in r²SCAN+U may be too narrow, but a U on Mo or W can also open a gap in a crystal that is really a metal.", "r²SCAN+U can choose the wrong magnetic order, or give one to a crystal that really has none."], "caution": "The crystal's structure or ground state is in some doubt; see the notes after the results.", "values": {"static_permittivity": 5.77, "electronic_permittivity": 2.09, "ionic_permittivity": 3.68, "refractive_index": 1.45, "principal_refractive_indices": [1.438, 1.438, 1.46], "birefringence": 0.022, "reflectance_below_the_gap": 0.033, "electronic_polarisability_Å3_per_formula_unit": 8.8, "static_permittivity_tensor": [[5.86, 0, 0], [0, 5.86, 0], [0, 0, 5.58]], "electronic_permittivity_tensor": [[2.07, 0, 0], [0, 2.07, 0], [0, 0, 2.13]], "born_charges_e": [{"site": "Sr", "mean": 2.62, "tensor": [[2.51, -0.26, 0], [0.26, 2.51, 0], [0, 0, 2.83]]}, {"site": "Mo", "mean": 4.18, "tensor": [[4.09, 0.23, 0], [-0.23, 4.09, 0], [0, 0, 4.37]]}, {"site": "F", "mean": -1.13, "tensor": [[-1.07, -0.48, 0.55], [-0.49, -1.13, 0.56], [0.55, 0.53, -1.2]]}], "infrared_active_frequencies_cm-1": [103, 134, 164, 217, 259, 276, 507, 535], "permittivity_that_each_adds": [1.56, 0.61, 0.17, 0.19, 0.05, 0.19, 0.6, 0.3], "other_optical_frequencies_cm-1": [79, 152, 180, 229, 359, 614], "highest_polar_longitudinal_frequency_cm-1": 648}, "structure": {"cell": {"a": 5.499, "c": 15.843}, "sites": [["Sr", "3a", 0, 0, 0], ["Mo", "3b", 0, 0, 0.5], ["F", "18f", 0.043, 0.3871, 0.2415]], "relaxed_in": "r²SCAN+U (U = 2.7 eV on Mo)", "starting_structure": "a guess, made by putting other elements into another crystal's structure, and relaxing or resizing it with learned potentials"}, "ground_state": {"method": "r²SCAN+U", "program": "dft", "energy_above_hull_meV_per_atom": 14, "magnetic_order": "ferromagnetic", "kind_of_order_is_decided_in_this_method": false}, "notes_on_the_results": {"notes": ["Of the 3.68 that the ions add to the mean permittivity, 1.56 comes from the vibration at 103 cm⁻¹ (kinetic energy 70% F and 28% Sr), 0.61 from that at 134 cm⁻¹ (49% F and 48% Sr) and 0.60 from that at 507 cm⁻¹ (72% F and 28% Mo). The polar vibrations' mean frequency, weighted by what each adds and taken over inverse squares, is 136 cm⁻¹.", "The lowest optical vibration's kinetic energy is 100% F, and the highest one's 100% F.", "The structure's symmetry forbids piezoelectricity.", "For comparison, the crystal was relaxed again and calculated wholly in PBEsol, with a U of 4.38 eV on Mo. Its volume there is 19.6% larger, and its space group is R-3m. Its gap on the k-mesh is then 1.95 eV. That gives a mean electronic permittivity of 2.02 and a static one of 4.88, with the lowest vibration at 9 cm⁻¹. That relaxation, and any run in PBEsol with phonons or Berry phases, count in this record's times, but not in its values.", "The remaining notes are on the crystal's structure and ground state.", "The crystal lies 14 meV per atom above another structure of this formula, one built by analogy with a form of SrCrF₆, in space group P-1.", "The magnetic order is undecided, since the lowest states are too close to rank with confidence.", "The gap depends on the order: in r²SCAN+U and on the same k-points, another state, with opposed spins and no net moment, has a gap that is 0.08 eV wider."]}, "run_times": {"this_property": ["r²SCAN+U finite-difference Γ-point phonons with their ground state (8 atoms, 100 k-points, spin-polarised): 93 s on 16 vCPUs (Intel Xeon).", "r²SCAN+U single point with Berry-phase polarisation (8 atoms, 6×6×6 k-mesh, spin-polarised): 25 s on 4 vCPUs (Intel Xeon).", "r²SCAN+U single point with Berry-phase polarisation, 8 runs (8 atoms, 6×6×6 k-mesh, spin-polarised): 15 to 31 s each on 16 vCPUs (Intel Xeon), summing to 3.0 min.", "HSE06 single point (8 atoms, 50 k-points, spin-polarised): 38 s on 16 vCPUs (Intel Xeon).", "HSE06 DFPT permittivity and Born charges with their ground state (8 atoms, 50 k-points, further k-points of its own for the field's response, spin-polarised): 2.1 min on 16 vCPUs (Intel Xeon).", "PBEsol+U single point, 4 runs (8 atoms, spin-polarised): from 5 s to 6 s (both of those: 3×3×3 k-mesh, light settings) on 4 vCPUs (AMD EPYC), summing to 23 s.", "PBEsol+U search for the lowest filling of the orbitals, 2 runs (8 atoms, spin-polarised, light settings): 4 s (16 k-points) and 17 s (25 k-points) on 4 vCPUs (AMD EPYC).", "PBEsol+U relaxation, 2 runs (8 atoms, spin-polarised): 19 s (81 k-points, 10 steps) and 34 s (4×4×4 k-mesh, 12 steps) on 4 vCPUs (AMD EPYC).", "PBEsol+U relaxation (8 atoms, 6×6×6 k-mesh, spin-polarised, 2 steps): 11 s on 16 vCPUs (AMD EPYC).", "PBEsol+U single point with band energies, 2 runs (8 atoms, 6×6×6 k-mesh, spin-polarised): 18 s (bands at 40 k-points) and 19 s (bands at 80 k-points) on 4 vCPUs (AMD EPYC).", "PBEsol+U DFPT Γ-point phonons, permittivity and Born charges with their ground state (8 atoms, 98 k-points, further k-points of its own for the field's response, spin-polarised): 39 s on 16 vCPUs (Intel Xeon).", "Together these used 2.4 vCPU-hours."]}}